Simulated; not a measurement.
{"property": "XPS core-level shifts at a defect", "host": "Hf₀.₅Zr₀.₅O₂ in hafnia's polar orthorhombic form, with Hf and Zr in alternate (001) planes", "formula": "HfZrO4", "space_group": "Pc", "defect": "La on a site of Zr next to Ta on a site of Hf", "symbol": "La_Zr–Ta_Hf(0)", "charge": 0, "series": ["Core-level shifts of Ta in Hf₀.₅Zr₀.₅O₂ in hafnia's polar orthorhombic form, with Hf and Zr in alternate (001) planes", "Core-level shifts of the host's atoms around a guest on a site of Zr next to Ta on a site of Hf in Hf₀.₅Zr₀.₅O₂ in hafnia's polar orthorhombic form, with Hf and Zr in alternate (001) planes"], "method": "Every value is calculated by DFT, and not measured, in the plane-wave PAW program VASP 6.6.1. The cell has 144 sites, on a lattice from r²SCAN in our DFT code, with one mean-value k-point, a cutoff of 410 eV and the PAW files Hf_sv_GW, La, O, Ta_pv and Zr_sv. The start is the lowest state of this charge in an earlier search of many sites, shapes and spins, in r²SCAN and HSE06. Its relaxation is in the meta-GGA r²SCAN, as a closed shell. That state's bonds, charges and core levels are used to choose at most three atoms, within 5.5 Å of the defect. On that structure, r²SCAN, the screened hybrid HSE06 and the GGA PBEsol give each one's binding energy as the difference of two total energies (ΔSCF), without and with a whole core hole. Its electron leaves the cell, the valence electrons relax, and the atoms and the other core electrons are held. The hole has no spin, and there is no spin–orbit coupling. Such an energy holds a constant of the PAW file, so only its shift is given, from a reference in the same supercell. Our own code aligns each cell with the perfect one by its far atoms' core levels, and takes out the potential of a charged defect's images, as Kumagai and Oba's point charges (Phys. Rev. B 89, 195205) in the crystal's calculated static permittivity. Bader charges are from critic2, with the smooth valence density summed in the whole density's basins, so they can differ from all-electron ones. The warm-ups start from neutral atoms' density, which in a charged cell draws a harmless warning from VASP's mixer (BRMIX).", "definitions": "A positive shift is to a higher binding energy. It's that between two peaks of one sample, with one Fermi level, in the limit of few defects. A defect that moves the Fermi level also moves all the peaks together, which isn't counted. A charged defect's own potential is counted, with no screening by free carriers or by a nearby defect of the other sign. The initial-state part is from the Kohn–Sham core level in the ground state, and the screening part is the rest, which is negative where the electrons screen the hole better than at the reference. The final state is the one that an SCF with a closed shell reached, and there are no satellites, widths or intensities. Few atoms lie beside a dilute defect, so a shift doesn't show that its peak could be seen. A small v is a vacancy.", "lab_check": "This method missed its lab check, whose mark was a mean miss of 25%. On 36 shifts of a host's atom with one or two known bonds changed, r²SCAN's mean miss was 0.63 eV, or 56% of the measured shifts' mean size (59% in HSE06 and 52% in PBEsol). Of the 34 that were measured at 0.3 eV or more, it gave 33 the right sign and 1 almost no shift, but it gave the smaller shift of Si–H in silicon the wrong sign. All are lines of O, C, Si, Ge or As, so no metal's line was checked, and none was measured at a lone defect in a bulk crystal. They are of the same bond at a surface, at an interface or in a film, where its strain, screening and charge differ. Our shift was too large in 13 of the 14 where our defect was charged (mostly O–H), and too small in 15 of the 22 where it was neutral. On 6 shifts between two forms of a guest, mostly in heavily doped or implanted samples, r²SCAN's mean miss was 2.55 eV (89%), with every sign right. Most of that miss is from two shifts in SiO₂ between forms of opposite charge, which it made about 2.5 times too large.", "known_error": "In our tests in r²SCAN, a cell about twice as large moved 35 shifts at 16 charged defects by a mean 0.02 eV (1.5% of their mean size) and at most 0.08, and 12 shifts at 6 neutral ones by a mean 0.04 eV (6%) and at most 0.15, at a deep defect in silicon. A cutoff of 600 eV with harder PAW files for the light elements moved 20 shifts by a mean 0.01 eV (0.7%). Like atoms' core levels in the perfect cells differ by up to 0.04 eV, and mostly by under 0.01, so a shift of under 0.1 eV means little. Searching 61 defects again, with three times the random moves, found a lower state at 7 of their 183 stable charges (4%).", "notes": ["La's own line isn't given, as charge that falls into its 4f shell splits that line.", "In our test on one pair of gas molecules, the frozen core of this PAW file for Ta made the Ta 4f shift 16% larger than all-electron ΔSCF's in PySCF."], "lines": [{"line": "Ta 4f", "atom": "Ta2", "which": "the defect's own Ta", "neighbours_in_r²SCAN": "7 O at 1.93 to 2.30 Å", "Bader_charge_in_r²SCAN_e": 2.92, "against": "the line of Ta_Hf(+1) in the same crystal", "shift_eV": {"r²SCAN": -0.28, "HSE06": -0.29, "PBEsol": -0.27}, "agreement_between_methods": "The three methods agree on the sign. They span 0.02 eV, or 7% of their mean size.", "parts_in_r²SCAN_eV": {"initial_state": -0.3, "screening": 0.02}, "alignment_and_images_included_in_r²SCAN_eV": -0.07, "reference_sites_in_r²SCAN": [{"neighbours": "7 O at 1.93 to 2.21 Å", "Bader_charge_e": 2.94}]}, {"line": "O 1s", "atom": "O3", "which": "the O whose bonds the defect changes most, or one of several such, which is on or near a site of its own, 1.9 Å from the nearest part of the defect", "neighbours_in_r²SCAN": "1 Ta at 1.93 Å, 1 Zr at 2.13 Å and 1 La at 2.25 Å", "Bader_charge_in_r²SCAN_e": -1.26, "against": "the line of O on the same kind of site in the perfect crystal", "shift_eV": {"r²SCAN": 0.1, "HSE06": 0.11, "PBEsol": 0.1}, "shift_from_the_mean_line_of_all_its_sites_eV": {"r²SCAN": -0.12, "HSE06": -0.12, "PBEsol": -0.12}, "agreement_between_methods": "The three methods don't settle the sign, as at least one is within 0.1 eV of zero. They span 0.01 eV, or 10% of their mean size.", "parts_in_r²SCAN_eV": {"initial_state": 0.1, "screening": 0.0}, "alignment_and_images_included_in_r²SCAN_eV": 0.01, "reference_sites_in_r²SCAN": [{"share": 0.25, "neighbours": "2 Hf at 2.12 to 2.24 Å and 2 Zr at 2.15 to 2.26 Å", "Bader_charge_e": -1.34, "shift_from_the_mean_eV": 0.21}, {"share": 0.25, "neighbours": "2 Hf at 2.13 to 2.25 Å and 2 Zr at 2.13 to 2.26 Å", "Bader_charge_e": -1.34, "shift_from_the_mean_eV": 0.23}, {"share": 0.25, "neighbours": "2 Hf at 2.04 to 2.13 Å and 1 Zr at 2.17 Å", "Bader_charge_e": -1.32, "shift_from_the_mean_eV": -0.22}, {"is_this_atom's": true, "share": 0.25, "neighbours": "2 Zr at 2.04 to 2.16 Å and 1 Hf at 2.13 Å", "Bader_charge_e": -1.32, "shift_from_the_mean_eV": -0.22}]}, {"line": "O 1s", "atom": "O4", "which": "of the O at and around the defect, the one with the largest initial-state shift, which is on or near a site of its own, 1.9 Å from the nearest part of the defect", "neighbours_in_r²SCAN": "1 Ta at 1.93 Å, 1 Hf at 2.24 Å and 1 Zr at 2.28 Å", "Bader_charge_in_r²SCAN_e": -1.26, "against": "the line of O on the same kind of site in the perfect crystal", "shift_eV": {"r²SCAN": 0.42, "HSE06": 0.43, "PBEsol": 0.39}, "shift_from_the_mean_line_of_all_its_sites_eV": {"r²SCAN": 0.2, "HSE06": 0.19, "PBEsol": 0.16}, "agreement_between_methods": "The three methods agree on the sign. They span 0.04 eV, or 10% of their mean size.", "parts_in_r²SCAN_eV": {"initial_state": 0.57, "screening": -0.15}, "alignment_and_images_included_in_r²SCAN_eV": 0.01, "reference_sites_in_r²SCAN": [{"share": 0.25, "neighbours": "2 Hf at 2.12 to 2.24 Å and 2 Zr at 2.15 to 2.26 Å", "Bader_charge_e": -1.34, "shift_from_the_mean_eV": 0.21}, {"share": 0.25, "neighbours": "2 Hf at 2.13 to 2.25 Å and 2 Zr at 2.13 to 2.26 Å", "Bader_charge_e": -1.34, "shift_from_the_mean_eV": 0.23}, {"is_this_atom's": true, "share": 0.25, "neighbours": "2 Hf at 2.04 to 2.13 Å and 1 Zr at 2.17 Å", "Bader_charge_e": -1.32, "shift_from_the_mean_eV": -0.22}, {"share": 0.25, "neighbours": "2 Zr at 2.04 to 2.16 Å and 1 Hf at 2.13 Å", "Bader_charge_e": -1.32, "shift_from_the_mean_eV": -0.22}]}], "structure_in_r²SCAN": {"shape": "One La lies on a 7-fold site of Zr, with 8 O at 2.25 to 2.91 Å. One Ta lies on a 7-fold site of Hf, with 7 O at 1.93 to 2.30 Å. Those two atoms are 3.75 Å apart.", "largest_force_eV_per_Å": 0.03, "triplet_above_the_closed_shell_at_this_structure_and_k_point_eV": 4.4, "nearest_and_most_shifted_atoms": {"columns": "atom, x, y and z (Å from the defect's middle), Bader charge (e), and initial-state shift (eV; O 1s and Ta 4f) from its own site in the perfect crystal, or for one of the defect's own atoms from its reference", "rows": ["La1 -0.127 1.324 1.325 +2.15 –", "Ta2 0.127 -1.324 -1.325 +2.92 -0.30", "O3 0.666 -0.546 0.358 -1.26 +0.10", "O4 -0.750 0.284 -1.937 -1.26 +0.57", "O5 1.117 -2.617 -2.516 -1.30 +0.42", "O6 -1.213 -2.284 -0.083 -1.31 +0.20", "O7 1.818 -0.299 -1.974 -1.30 +0.27", "O8 -1.452 -2.251 -2.529 -1.33 +0.17", "O9 1.281 2.549 2.661 -1.33 -0.26", "O10 1.374 -2.775 -0.043 -1.32 -0.06", "O11 -2.127 0.344 0.463 -1.30 -0.23", "O12 -0.882 0.352 3.375 -1.30 -0.27", "O13 -1.380 2.879 -0.067 -1.34 -0.32", "O14 1.478 2.535 -0.066 -1.33 -0.15", "O15 -1.532 2.836 2.648 -1.33 -0.21", "O16 1.741 -0.184 2.963 -1.34 +0.15"]}, "references": {"Ta_Hf(+1)": "One Ta lies on a 7-fold site of Hf, with 7 O at 1.93 to 2.21 Å."}, "primitive_cell_Å": ["0.0000 5.0511 0.0000", "-0.0077 0.0000 5.0781", "5.2654 0.0000 -0.0080"], "supercell_matrix": [[-2, 1, -1], [1, -2, -1], [-1, -2, 1]], "nearest_image_Å": 12.5}, "run_times": ["r²SCAN relaxation in VASP, with core levels and a triplet's single point, 2 runs (144 atoms): 1,055 to 1,500 s each on 16 vCPUs (Intel Xeon).", "r²SCAN relaxation of the perfect cell in VASP, with core levels (144 atoms): 748 s on 16 vCPUs (AMD EPYC).", "r²SCAN single point in VASP, and its Bader charges in critic2, 3 runs (144 atoms): 243 to 354 s each on 16 vCPUs (AMD EPYC).", "r²SCAN single points without a core hole and with each, in VASP, from a semilocal warm-up, 3 runs (144 atoms): 476 to 1,819 s each on 16 vCPUs (AMD EPYC).", "HSE06 single point without a core hole, in VASP, from a semilocal warm-up, 3 runs (144 atoms): 1,276 to 2,110 s each on 16 vCPUs (AMD EPYC, Intel Xeon).", "HSE06 single point with a core hole, in VASP, from a semilocal warm-up, 8 runs (144 atoms): 953 to 2,458 s each on 16 vCPUs (AMD EPYC, Intel Xeon).", "PBEsol single points without a core hole and with each, in VASP, from a semilocal warm-up, 3 runs (144 atoms): 362 to 675 s each on 16 vCPUs (AMD EPYC, Intel Xeon).", "PBEsol single point without a core hole, in VASP, from a semilocal warm-up (144 atoms): 122 s on 16 vCPUs (AMD EPYC)."]}